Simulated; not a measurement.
{"formula": "PtSiP", "space_group": "P2_1", "property": "relaxed structure and formation energy", "method": {"name": "r²SCAN", "program": "dft", "known_error": "On compounds other than oxides and halides in our tests, it missed measured formation enthalpies by 0.06 eV per atom and volumes by 1.6% on average. Its competing phases and elements may have used any of our builds. Put on one zero, their energies agreed within 0.13 meV per atom in nine of ten, but about one magnetic run in fifty ended in another state."}, "notes": ["A learned potential took the relaxation's first steps, and DFT finished it. No distortion of lower symmetry was looked for, except any that an order of spins or orbitals brings, so the crystal may be unstable against one.", "The values with spin–orbit coupling rest on a further run, with no atom moved. All the others leave it out.", "The hull is built from a list of measured and predicted phases of these elements, in the same method. Most of those were relaxed by a learned potential and then loosely by DFT, which in a few left the potential's cell as it was.", "In our tests the cohesive energies of 22 transition metals missed by 0.4 eV per atom on average, and a compound carries its elements' errors in proportion.", "A label such as Pt1 counts that element's sites, in the structure's order.", "The formation energy is relative to fcc Pt, diamond Si and black P (measured enthalpies usually start from red P or else from white P, which lies higher)."], "caution": "Some of these results are doubtful; see the notes after them.", "structure": {"cell": {"a": 5.906, "b": 5.948, "c": 6.013, "beta": 113.26}, "sites": [["Pt", "2a", 0.2272, 0, 0.4615], ["Pt", "2a", 0.2355, 0.5007, 0.9592], ["Si", "2a", 0.1659, 0.875, 0.0603], ["Si", "2a", 0.3397, 0.3766, 0.381], ["P", "2a", 0.1671, 0.6203, 0.56], ["P", "2a", 0.3393, 0.119, 0.8779]], "relaxed_in": "r²SCAN", "before_relaxation": {"source": "a calculated one from the Alexandria database", "space_group": "P2_1", "cell": {"a": 5.926, "b": 5.979, "c": 6.043, "beta": 113.26}, "sites": [["Pt", "2a", 0.2274, 0, 0.461], ["Pt", "2a", 0.2365, 0.5003, 0.9583], ["Si", "2a", 0.1658, 0.8749, 0.0589], ["Si", "2a", 0.3393, 0.3755, 0.3794], ["P", "2a", 0.1678, 0.6203, 0.5585], ["P", "2a", 0.3384, 0.12, 0.8768]]}}, "values": {"formation_energy_eV_per_atom": -0.604, "energy_above_hull_meV_per_atom": 43, "cohesive_energy_eV_per_atom": 5.18, "band_gap_eV": 0.2, "gap_is_direct": false, "least_direct_gap_eV": 0.69, "density_g_per_cm3": 8.7, "volume_Å3_per_atom": 16.17, "magnetic_order": "none", "formation_energy_with_spin_orbit_eV_per_atom": -0.601, "band_gap_with_spin_orbit_eV": 0.19, "least_direct_gap_with_spin_orbit_eV": 0.63, "dimensions_of_bonding": 3, "is_polar": true, "nearest_neighbours_Å": {"Si–P": 2.27, "Pt–P": 2.38}, "neighbours": {"Pt1": "3 P (1 at 2.39, 1 at 2.40 and 1 at 2.43 Å), 3 Si (1 at 2.41, 1 at 2.44 and 1 at 2.46 Å) and 1 Pt at 2.90 Å", "Pt2": "3 P (1 at 2.38, 1 at 2.41 and 1 at 2.45 Å), 3 Si (1 at 2.39, 1 at 2.44 and 1 at 2.47 Å) and 1 Pt at 2.90 Å", "Si1": "1 P at 2.29 Å and 3 Pt (1 at 2.39, 1 at 2.41 and 1 at 2.44 Å) [1 more P at 3.18 Å]", "Si2": "1 P at 2.27 Å and 3 Pt (1 at 2.44, 1 at 2.46 and 1 at 2.47 Å) [2 more P at 3.18 to 3.23 Å]", "P1": "1 Si at 2.27 Å and 3 Pt (1 at 2.38, 1 at 2.39 and 1 at 2.40 Å)", "P2": "1 Si at 2.29 Å and 3 Pt (1 at 2.41, 1 at 2.43 and 1 at 2.45 Å) [PSiPt₃ tetrahedron, angles 99 to 119°]"}, "shortest_distances_of_other_pairs_Å": {"Si–Si": 3.11}, "lowest_mixture_of_other_formulas": [{"formula": "PtP2", "space_group": "Pa-3", "share_of_atoms": 0.333, "formation_energy_eV_per_atom": -0.794, "structure_is_from": "the Materials Project"}, {"formula": "PtSi", "space_group": "Pnma", "share_of_atoms": 0.333, "formation_energy_eV_per_atom": -0.69, "structure_is_from": "the Materials Project"}, {"formula": "PtSi3P2", "space_group": "P1", "share_of_atoms": 0.333, "formation_energy_eV_per_atom": -0.458, "structure_is_from": "the Materials Project"}], "energy_above_that_mixture_meV_per_atom": 43}, "notes_on_the_results": {"notes": ["With a gap as narrow as this crystal's, r²SCAN can put the wrong valley lowest, as it does in Ge.", "Through its 3 P, each Pt shares corners with 6 Pt (Pt–P–Pt 75 to 123°). That count leaves out Si.", "Another structure of this formula, one built by analogy with a form of PtSiSb, in space group Pbca, lies 8 meV per atom below the crystal. That structure has a formation energy of −0.613 eV per atom and 16.0 Å³ per atom, and is listed with 24 atoms in its primitive cell. On its own mesh of k-points, that structure's gap is 0.2 eV in r²SCAN (a full calculation, which looks between those k-points, may find it up to 1 eV narrower, or closed).", "No moments survive from a start with parallel spins.", "The band gap is indirect, from a point near k = (0.47, 0.46, −0.53) to a point near k = (0.03, 0, 0.2). The least direct gap lies at a point near k = (0.04, 0, 0.4). Here k is in the reciprocal axes of the conventional cell.", "In r²SCAN, a gap as narrow as this crystal's is often half the real one, or less."]}, "run_times": {"relaxation_and_ground_state": ["The learned potential PET-MAD, first guess at the structure, which DFT may not use (12 atoms): 11 s on 4 vCPUs (Intel Xeon).", "r²SCAN single point, 5 runs (12 atoms): from 8 s (72 k-points) to 31 s (192 k-points) on 4 vCPUs (Intel Xeon), summing to 96 s.", "r²SCAN single point (12 atoms, 256 k-points): 6 s on 16 vCPUs (AMD EPYC).", "r²SCAN relaxation (12 atoms, 192 k-points, 8 steps): 14 s on 16 vCPUs (AMD EPYC).", "r²SCAN single point with band energies, 2 runs (12 atoms, 120 k-points): 10 s (bands at 64 k-points) and 16 s (bands at 200 k-points) on 16 vCPUs (Intel Xeon).", "r²SCAN single point with band energies, 3 runs (12 atoms, 120 k-points): from 14 s to 26 s (both of those: bands at 15 k-points) on 4 vCPUs (Intel Xeon), summing to 60 s.", "r²SCAN+SOC single point with band energies (12 atoms, 72 k-points, bands at 17 k-points): 9 s on 16 vCPUs (AMD EPYC).", "Together these used 26 vCPU-minutes."]}}